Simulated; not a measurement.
{"formula": "LiGe", "space_group": "I4_1/a", "property": "surface energy and work function", "of": {"face": "(1 0 0)", "termination": "Li, with Ge at 0.27 Å, Li at 0.54 Å and Ge at 1.16 Å beneath it as cut"}, "method": {"name": "r²SCAN on a slab", "program": "dft", "known_error": "In our r²SCAN tests, work functions were 0.2 eV too low on average and up to 0.7 (37 faces of 16 crystals), and five elements' mean surface energies within 21% of measurement; compounds' are untested."}, "notes": ["The surface stress is rough: in our test on one face of a metal, it went from 0.8 to 1.9 N/m with the mesh and the thickness.", "The slab is bare and stoichiometric. A learned potential (PET-OMat) chose its cut and starting positions, from which r²SCAN relaxed it. A reconstruction may have been missed, and no other thickness was tried."], "values": {"surface_energy_J_per_m2": 0.52, "work_function_eV": 3.66, "tensile_surface_stress_averaged_over_directions_N_per_m": 1.2, "outer_atoms_move_out_from_slab_middle_A": {"Li": -0.11}}, "structure": {"origin_choice": 2, "cell": {"a": 9.741, "c": 5.757}, "sites": [["Li", "16f", 0.0796, 0.115, 0.428], ["Ge", "16f", 0.1072, 0.0516, 0.891]], "relaxed_in": "r²SCAN", "starting_structure": "a measured one from the Crystallography Open Database", "slab": {"atoms": 48, "thickness_A": 14.6, "surface_cell": {"a": 5.76, "b": 9.74, "gamma": 90.0}}}, "ground_state": {"method": "r²SCAN", "program": "dft", "energy_above_hull_meV_per_atom": 0, "magnetic_order": "none"}, "notes_on_the_results": {"notes": ["The cut breaks 21.4 Li–Ge (2.66 to 3.05 Å), 10.7 Li–Li (2.85 to 3.05 Å) and 3.6 Ge–Ge (2.64 Å) bonds per nm², besides 7.1 Li–Li (3.13 Å) contacts, for the two new faces together."]}, "run_times": {"this_property": ["The learned potential PET-OMat, first guess at the structure, which DFT may not use (16 atoms): 17 s on 4 vCPUs (AMD EPYC).", "The learned potential PET-OMat, screening and relaxations of candidate slabs, 3 runs (at most 112 atoms): from 82 s (1 face) to 4.5 min (14 faces) on 16 vCPUs (AMD EPYC), summing to 7.8 min.", "r²SCAN relaxation in a fixed cell, 4 runs (cell with vacuum): from 54 s (32 atoms, 49 k-points, 7 steps) to 4.1 min (96 atoms, 15 k-points, 7 steps) on 16 vCPUs (AMD EPYC), summing to 7.4 min.", "r²SCAN single point, 8 runs: from 22 s (16 atoms, 10×10×10 k-mesh) to 3.6 min (96 atoms, 32 k-points, cell with vacuum) on 16 vCPUs (AMD EPYC), summing to 10 min.", "Together these used 6.8 vCPU-hours.", "These runs were for 4 cuts of its faces together."]}}